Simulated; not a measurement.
{"formula": "KMo2O6F", "space_group": "C2/c", "property": "refractive index and optical absorption", "method": {"name": "r²SCAN by independent particles, moved to HSE06's gap, without excitons, local fields, phonons or spin–orbit coupling", "program": "dft", "known_error": "In our tests on 54 crystals with direct gaps over 1.2 eV, it missed the refractive index measured below the gap by 3% on average, while Abbe numbers were about a quarter too high, and absorption near the edge was often only half the measured."}, "notes": ["The onsets share the error of HSE06's gap. In our tests on 35 oxides of early transition metals to which it gave over 4 eV, HSE06's gap was always wider than the measured one, mostly an edge of absorption, by 1.0 eV on average.", "Coordinates of k are in the reciprocal axes of the conventional cell.", "The remaining notes are on the crystal's structure and ground state.", "In a wide-gap oxide of Ti, V, Nb, Ta, Mo or W, the gap in r²SCAN is typically 0 to 15% below the measured edge of absorption, by our tests."], "structure": {"cell": {"a": 10.885, "b": 9.826, "c": 5.759, "beta": 116.8}, "sites": [["K", "4e", 0, 0.2105, 0.25], ["Mo", "8f", 0.2116, 0.3941, 0.8726], ["O", "8f", 0.1307, 0.0338, 0.9913], ["O", "8f", 0.1398, 0.4762, 0.5558], ["O", "8f", 0.2495, 0.2736, 0.2096], ["F", "4e", 0, 0.6805, 0.25]], "relaxed_in": "r²SCAN", "starting_structure": "a calculated one from the Alexandria database"}, "values": {"refractive_index_at_long_wavelengths": 2.09, "electronic_permittivity": 4.39, "refractive_index_at_589_nm": 2.17, "refractive_index_at_589_nm_by_polarisation": {"at 13° from a": 2.0, "at 40° from c": 2.19, "along b": 2.3}, "birefringence_at_long_wavelengths": 0.258, "birefringence_at_589_nm": 0.299, "abbe_number": 20, "onset_of_direct_absorption_at_1_per_μm_eV": 4.28, "onset_above_band_gap_eV": 0.07, "onset_of_direct_absorption_at_10_per_μm_eV": 4.43, "direct_absorption_at_589_nm_per_μm": 0, "efficiency_of_an_ideal_solar_cell_0.5_μm_thick_by_direct_absorption_percent": 0.0}, "ground_state": {"method": "r²SCAN", "program": "dft", "energy_above_hull_meV_per_atom": 19, "magnetic_order": "none"}, "notes_on_the_results": {"notes": ["Every transition is moved up by 1.01 eV, which makes the least direct gap 4.25 eV, as in HSE06. The band gap in HSE06 is 4.21 eV, and without phonons nothing is absorbed between the two.", "The transition across r²SCAN's least direct gap, at a point near k = (0.12, 0, −0.12), is weak: its Kane energy 2|p|²/m is 0.03 eV, as a mean over polarisations. The first transition at that point whose mean Kane energy is 1 eV or more lies 1.01 eV higher.", "Some polarisation reaches 1 per μm at 4.28 eV, and at 4.37 eV all of them do, a spread of 0.09 eV. The first polarisation lies along b and the last at 3° from a, 90° apart.", "Up to 11 eV, the mean ε₂, smoothed by 0.1 eV, has peaks of 6.9 at 5.6 eV and 5.5 at 10.1 eV."]}, "run_times": {"this_property": ["HSE06 single point with band energies (20 atoms, 24 k-points, bands at 7 k-points): 32 s on 16 vCPUs (Intel Xeon).", "r²SCAN single point with independent-particle optics (20 atoms, 75 k-points, 160 bands, k·p interpolation between the k-points): 2.7 min on 4 vCPUs (Intel Xeon).", "r²SCAN single point with independent-particle optics (20 atoms, 75 k-points, 1 k-point for the optics, 52 empty bands): 56 s on 4 vCPUs (Intel Xeon).", "Together these used 23 vCPU-minutes."]}}